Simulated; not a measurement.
{"property": "adsorption energy", "adsorbate": "NH", "adsorbate_name": "imidogen", "adsorbate_formula": "HN", "surface": "bare NiAl(110)", "series": ["Adsorption of NHx on bare NiAl(110), changing the number of H", "Adsorption of NH on bare silicides and aluminides, changing the compound"], "definition": "The energy of the slab with one adsorbate, less those of the relaxed clean slab and the free adsorbate, so that a negative one means binding. It has no zero-point, thermal or spin–orbit term.", "method": "Plane-wave PAW DFT, with a dipole correction and Gaussian smearing of 0.2 eV, extrapolated to none. r²SCAN+rVV10 relaxed the slabs at a cutoff of 570 eV with a shifted 2×2 mesh, and their energies are single points with a Γ-centred 3×3 mesh. rev-vdW-DF2, vdW-DF2 and RPBE each relaxed the lowest structure and its references again, with no search of its own (so a looser form may be lower in it) and with the slab scaled to its own lattice, at 510 eV (570 for vdW-DF2). The free adsorbate is in a box, at Γ with 0.01 eV of smearing. The DFT code's cutoffs are the middle of a smooth edge, and its single points have its search for lower electronic states. The slab's runs have no spin, and that with the adsorbate was tested for a magnetic state.", "slab": "The slab was cut from the bulk crystal, with 4 atomic layers. The lowest 2 are held at the bulk's places. Its cell has 32 Ni and 32 Al, and one adsorbate on one side, which is 1.08 per nm².", "search": "The learned potential PET-MAD with D3 and another learned potential proposed poses from 208 starts and 24 further moves. DFT took a few steps in 7 trials, and went on to relax 3. The search was for the whole molecule, and didn't look for its reactions, whose products may lie much lower. Starts were put in contact, so a barrier may lie between the gas and a structure here.", "known_errors": "Against 21 measured energies of atoms, CH₃, CO and NO on late transition metals, most at a higher coverage than ours, r²SCAN+rVV10 failed our check. It missed them by 0.55 eV on average (23% of their mean), always binding too strongly, and changes between like cases by 0.14 eV (38%). The other methods' errors in the energies were 20% in rev-vdW-DF2, 8% in vdW-DF2 and 8% in RPBE. For CO and NO alone r²SCAN+rVV10's error was 51%, and it put CO on another site on 4 of 5 metals where it is measured on top. Against the RPA on its own structures, on Cu, Ru, Mo and TiN, r²SCAN+rVV10 bound molecules more strongly by 0.42 eV on average (44%, in 38 cases), and atoms and radicals by 0.45 eV (12%, in 17). rev-vdW-DF2 did so by 21% and 13%. In 70 random cases, two searches that were at least as thorough as this one differed by over 0.05 eV in five (by up to 1.2 eV, or about 50%), and in a sixth only one of them found a minimum with the molecule whole. So a lower structure is missed in a few per cent or more. In 25 cases, 1.3 to 2 times the area moved the energy by 0.02 eV on average (1%), and 0.19 at most. On ten metallic faces two more held layers moved CO's and O's energies by 0.06 eV on average (2%), and by 0.13 at most.", "adsorption_energy_eV": {"r²SCAN+rVV10": -4.76, "rev-vdW-DF2": -4.89, "vdW-DF2": -4.49, "RPBE": -4.29}, "agreement": "The 4 functionals agree on the sign. They span 0.60 eV, or 13% of r²SCAN+rVV10's value.", "in_r²SCAN+rVV10": {"geometry": {"about": "A bond here is a distance within 0.4 Å of the sum of two covalent radii, or 0.3 Å with H.", "binding": "Its N is bonded to 2 Al and 1 Ni of the surface, in a hollow with no atom of the next layer beneath it.", "bonds_to_the_surface": {"adsorbate N to surface Al": {"ang": [1.88, 1.88], "bond_index_ICOBI": [0.68, 0.68]}, "adsorbate N to surface Ni": {"ang": [1.96], "bond_index_ICOBI": [0.33]}}, "height_of_its_lowest_N_over_the_outermost_Al_and_Ni_ang": 1.17, "its_most_changed_bonds_free_and_adsorbed_ang": {"N–H": [[1.04, 1.014]]}, "largest_move_in_the_slab_but_for_H_ang": {"Ni": 0.15}, "shortest_distance_to_its_periodic_images_ang": 9.77}, "parts_of_the_energy_eV": {"straining_the_slab": 0.16, "straining_the_adsorbate": 0.02, "joining_the_two_in_those_shapes": -4.94}, "rVV10's_term_within_the_whole_eV": -0.11, "bader_charges_e": {"net_on_the_adsorbate's_atoms": -1.41, "at_its_closest_bonds_before_and_after": {"surface Al": [1.51, 1.89], "adsorbate N": [-0.32, -1.81], "surface Ni": [-1.81, -1.2]}}, "dipole_of_the_free_adsorbate_debye": 1.52, "work_function_clean_and_covered_eV": [4.87, 4.53], "d_band_centre_of_the_clean_site_from_the_fermi_level_eV": {"Ni": -1.65}, "moments_muB": {"free_adsorbate": 2.0, "clean_slab": 0.0, "slab_with_the_adsorbate": 0.0, "of_which_on_the_adsorbate_by_hirshfeld": 0.0}, "vibrations": {"about": "Harmonic and unscaled. The slab is fixed but for atoms bonded to the adsorbate (unless 6.5 or more times as heavy as their partner), so some modes are partly the slab's. The zero-point change is with all of it fixed. The adsorbed list has only modes with over 12% of their kinetic energy on the adsorbate. Modes against the surface are rough, and those under 100 cm⁻¹ aren't listed.", "free_per_cm": [3262], "adsorbed_per_cm": [3516, 818, 718, 643, 596, 403, 271, 214, 184, 159], "change_of_zero_point_energy_on_adsorption_eV": 0.19}, "other_relaxed_structures": [{"binding": "Its N is bonded to 2 Al and 2 Ni of the surface.", "closest_bonds": ["adsorbate N to surface Ni, 1.98 Å", "adsorbate N to surface Ni, 1.98 Å"], "energy_from_the_same_zero_eV": -4.6}], "structure": {"about": "In Å, from the slab's nearest atom, with z along the outward normal.", "cell_ang": [[11.43, 0.0, 0.0], [-5.715, 8.082, 0.0], [0.0, 0.0, 23.0]], "adsorbate": ["N -1.45 0.63 1.02", "H -1.45 0.85 2.01"], "nearest_atoms_of_the_slab": ["Al 0.00 0.00 0.00", "Al -2.90 0.00 0.00", "Ni -1.46 2.16 -0.21", "Ni -1.45 -2.07 -0.30", "Ni -1.45 -0.01 -2.17", "Ni -4.37 2.05 -0.29", "Ni 1.47 2.06 -0.29", "Al -0.03 2.03 -2.15", "Al -2.87 2.03 -2.15", "Al 0.01 4.10 -0.07"]}}, "as_the_other_functionals_relaxed_it": {"rev-vdW-DF2": {"lattice_longer_by_percent": 0.8, "bond_from_its_N_to_Al_ang": 1.89}, "vdW-DF2": {"lattice_longer_by_percent": 2.8, "bond_from_its_N_to_Al_ang": 1.9}, "RPBE": {"lattice_longer_by_percent": 2.1, "bond_from_its_N_to_Al_ang": 1.91}}, "orbital_levels_from_the_vacuum_eV": {"about": "An empty level within 1.2 eV of the vacuum is left out.", "r²SCAN+rVV10": {"free_adsorbate": {"highest_filled": -8.48, "lowest_empty": -3.37}}}, "runs_below": "They are those on the slab with its adsorbate, and any that ran out of memory. The references' had like inputs, and are left out with their warnings. The first steps were stopped after six on purpose, which the DFT code can call a failure.", "run_times": ["relaxations with a learned potential, and not DFT (66 atoms): 9 s on one shared H100.", "search for poses with the learned potential PET-MAD-S 1.6.0 and D3 (66 atoms): 416 s on 16 vCPUs (AMD EPYC).", "r²SCAN+rVV10 first steps from several poses in the DFT code, 2 runs (66 atoms): 424 to 425 s each on 8 vCPUs (Intel Xeon).", "r²SCAN+rVV10 relaxation (66 atoms): 83 s on 8 vCPUs (AMD EPYC).", "r²SCAN+rVV10 forces at displaced structures, for vibrations, in the DFT code (66 atoms): 1,290 s on 8 vCPUs (AMD EPYC).", "r²SCAN+rVV10 single point, 2 runs (66 atoms): 569 to 955 s each on 8 vCPUs (AMD EPYC, Intel Xeon).", "rev-vdW-DF2 relaxation (66 atoms): 48 s on 8 vCPUs (AMD EPYC).", "rev-vdW-DF2 single point (66 atoms): 127 s on 8 vCPUs (Intel Xeon).", "vdW-DF2 relaxation (66 atoms): 70 s on 8 vCPUs (AMD EPYC).", "vdW-DF2 single point (66 atoms): 55 s on 8 vCPUs (AMD EPYC).", "RPBE relaxation (66 atoms): 33 s on 8 vCPUs (AMD EPYC).", "RPBE single point (66 atoms): 62 s on 8 vCPUs (Intel Xeon)."]}